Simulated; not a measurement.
{"title": "CH₃* + H* → CH₄(g), at two bonded surface atoms (Ga–CH₃ and N–H) on GaN(10-10)", "sort": "recombinative desorption", "process": "epitaxy on GaN from the vapour, or its doping, pretreatment or contamination", "equation": "CH₃* + H* → CH₄(g)", "surface": "GaN(10-10): the unreconstructed m-plane. It is clean but for the reacting site. The site is two bonded surface atoms (Ga and N), of which the first bears CH₃ and the second H. In the equation, * marks a group on the surface.", "series": [{"series": "recombinative desorption, as the reaction changes (crystal: GaN; face: (10-10); cover of the other sites: none; site: two bonded surface atoms)", "what_changes": "the reaction", "here": "CH₃* + H* → CH₄(g), at two bonded surface atoms (Ga–CH₃ and N–H)"}, {"series": "recombinative desorption, as the crystal changes (reaction: CH₃* + H* → CH₄(g); face: (10-10); cover of the other sites: none; site: two bonded surface atoms)", "what_changes": "the crystal", "here": "GaN, at two bonded surface atoms (Ga–CH₃ and N–H)"}, {"series": "recombinative desorption, as the face changes (reaction: CH₃* + H* → CH₄(g); crystal: GaN; cover of the other sites: none; at two bonded surface atoms (Ga–CH₃ and N–H))", "what_changes": "the face", "here": "(10-10)"}, {"series": "recombinative desorption, as the site changes (reaction: CH₃* + H* → CH₄(g); crystal: GaN; face: (10-10); cover of the other sites: none)", "what_changes": "the site", "here": "at two bonded surface atoms (Ga–CH₃ and N–H)"}, {"series": "recombinative desorption, as the site's atoms change (reaction: CH₃* + H* → CH₄(g); crystal: GaN; face: (10-10); cover of the other sites: none; site: two bonded surface atoms)", "what_changes": "the site's atoms", "here": "at two bonded surface atoms (Ga–CH₃ and N–H)"}, {"series": "recombinative desorption, as the strain changes (reaction: CH₃* + H* → CH₄(g); crystal: GaN; face: (10-10); cover of the other sites: none; at two bonded surface atoms (Ga–CH₃ and N–H))", "what_changes": "the strain", "here": "none"}, {"series": "recombinative desorption, as a guest atom changes (reaction: CH₃* + H* → CH₄(g); crystal: GaN; face: (10-10); cover of the other sites: none; at two bonded surface atoms (Ga–CH₃ and N–H))", "what_changes": "a guest atom", "here": "none"}], "method": {"slab": "The slab has 6 atomic layers, and was built at the bulk's r²SCAN+rVV10 lattice constants. Its lowest two layers are held, as is the underside's ending of H. The top's reconstruction and cover were chosen, and weren't tested against others. For this record DFT relaxed all but the 48 held atoms of the slab's 117 (Ga₄₈CH₂₀N₄₈), in a periodic cell of 12.71 by 10.35 Å at 90° (1.32 nm²) that is 25 Å high.", "dft": "Plane-wave PAW DFT in our DFT code, with a cutoff of 510 eV (around which the plane waves fade out), a 2×2 mesh of k-points shifted from Γ by 0.5 and 0.5 of a step, Gaussian smearing of 0.02 eV and a dipole correction. Each gas is one molecule in a box, at the same cutoff. Structures were converged on r²SCAN+rVV10's own forces, to 0.03 eV/Å unless a doubt says otherwise, by our optimiser, in which a learned potential only chooses the next point. Each energy is then a single point with a search for lower electronic states, magnetic ones included. The values in HSE06-D3(BJ), rev-vdW-DF2, RPBE and ωB97M-V are such single points on r²SCAN+rVV10's structures, and not those methods' own minima or saddles. RPBE has no dispersion term, so can put a state that dispersion binds, as it does a large adsorbed molecule, far too high.", "search": "Paths were searched with the potential PET-MAD (PET-MAD-S 1.6, learned from r²SCAN without spin), with D3(BJ) added. From 1 choice of reacting atoms it relaxed 95 poses with the bonds half made, tried to climb from 1 of them to saddles, and drove the bonds from 10 other starts, and found 11 paths, repeats included. One of the lowest paths was then tried in DFT. Each saddle has a negative curvature in DFT, and was followed down on both sides. A lower path, or another reaction altogether, may exist.", "zero_point_terms": "They are harmonic, from the vibrations of 11 atoms at and around the reacting bonds, with all the others held. Each is for r²SCAN+rVV10's own states, and needn't suit a method whose value is between others.", "warnings": "The optimiser's points go through the program's interface for dynamics, which can warn of a trajectory's energy whenever the search jumps to an unrelated structure. A real change of electronic state at a given structure shows against its single point, and is then listed as a doubt."}, "known_errors": ["This sort of step missed our check against measurements. Against 6 measured barriers to the desorption of H₂ from Si, Ge and diamond, and of HCl and HBr from Ge, with zero-point terms added and the lowest of our mechanisms for each, r²SCAN+rVV10 was off by 0.33 eV on average (15% of their mean size), and too high in 4. On the same structures the error was 0.34 eV (15%) in HSE06-D3(BJ), 0.43 eV (19%) in rev-vdW-DF2, 0.49 eV (21%) in RPBE. Of 8 differences over 0.3 eV between those cases, r²SCAN+rVV10 had the right sign in 8, and was off by 0.63 eV (39%) on average. Most of the references rest on desorption peaks with an assumed prefactor, and are uncertain by about 15%. The largest misses, on diamond, are each for one mechanism. ", "In 94 random steps of this kind, a second search with two to four times the tries found a path more than 0.1 eV lower, or one with no barrier, in 6, where barriers averaged 1.0 eV. Six slower ones hadn't ended, and neither search can find a mechanism that wasn't among its routes.", "On our structures, mostly of non-metals, VASP's single points repeated 133 of r²SCAN+rVV10's barriers to 0.008 eV on average (1% of their mean size), and 159 reaction energies to 0.012 eV (1%). A finer k-mesh moved such values by under 0.01 eV on average (under 1%), and by 0.17 eV at most.", "Energies are electronic ones, extrapolated to no smearing, with no zero-point, thermal or entropy terms and no spin–orbit coupling. They hold for this slab and coverage, and the slab's size wasn't varied for this case."], "reacting_bonds": {"site_and_mechanism": "the two groups join and leave", "bonds_to_form": ["C114–H113"], "bonds_to_break": ["Ga2–C114", "N6–H113"]}, "outcome": "One saddle was found on the path.", "values": [{"quantity": "barrier", "definition": "The energy of the saddle less that of the surface before the step.", "eV": {"r²SCAN+rVV10": 2.39, "HSE06-D3(BJ)": 2.45, "rev-vdW-DF2": 2.33, "RPBE": 2.36, "ωB97M-V": 2.61}, "agreement": "The slab's 4 methods with dispersion span 0.28 eV, or 12% of r²SCAN+rVV10's value.", "zero_point_term_to_add_eV": {"r²SCAN+rVV10": -0.15}}, {"quantity": "reverse barrier", "definition": "The energy of the saddle less that of the path's end.", "eV": {"r²SCAN+rVV10": 1.0, "HSE06-D3(BJ)": 1.0, "rev-vdW-DF2": 1.03, "RPBE": 1.14, "ωB97M-V": 1.14}, "agreement": "The slab's 4 methods with dispersion span 0.14 eV, or 14% of r²SCAN+rVV10's value.", "zero_point_term_to_add_eV": {"r²SCAN+rVV10": -0.1}}, {"quantity": "reaction energy", "definition": "The energy of the products apart less that of the surface before the step. It's negative where the step releases energy. The surface after is the lowest of 2 relaxed forms.", "eV": {"r²SCAN+rVV10": 1.66, "HSE06-D3(BJ)": 1.75, "rev-vdW-DF2": 1.5, "RPBE": 1.11, "ωB97M-V": 1.75}, "agreement": "The slab's 4 methods with dispersion agree on the sign, and span 0.25 eV, or 15% of r²SCAN+rVV10's value. RPBE, without dispersion, has the same sign as r²SCAN+rVV10.", "zero_point_term_to_add_eV": {"r²SCAN+rVV10": -0.07}}, {"quantity": "reaction energy before anything leaves", "definition": "The energy of the path's end less that of the surface before the step.", "eV": {"r²SCAN+rVV10": 1.39, "HSE06-D3(BJ)": 1.45, "rev-vdW-DF2": 1.3, "RPBE": 1.22, "ωB97M-V": 1.47}, "agreement": "The slab's 4 methods with dispersion agree on the sign, and span 0.17 eV, or 12% of r²SCAN+rVV10's value. RPBE, without dispersion, has the same sign as r²SCAN+rVV10.", "zero_point_term_to_add_eV": {"r²SCAN+rVV10": -0.04}}, {"quantity": "desorption energy of what leaves", "definition": "The energy of the products apart less that of the path's end. It includes the surface's relaxation afterwards, and no barrier to it was searched for.", "eV": {"r²SCAN+rVV10": 0.27, "HSE06-D3(BJ)": 0.3, "rev-vdW-DF2": 0.19, "RPBE": -0.11, "ωB97M-V": 0.28}, "agreement": "The slab's 4 methods with dispersion agree on the sign, and span 0.11 eV, or 41% of r²SCAN+rVV10's value. RPBE, without dispersion, has the opposite sign to r²SCAN+rVV10.", "zero_point_term_to_add_eV": {"r²SCAN+rVV10": -0.03}}], "rate_constants": {"about": "log₁₀ of rates in s⁻¹ over one saddle at one site, by harmonic transition-state theory. Each takes its method's energies, and r²SCAN+rVV10's quantum vibrations of the atoms that the zero-point terms cover, with those under 50 cm⁻¹ raised to that. The spread is that of the methods with dispersion. It isn't the whole error, since tunnelling, other paths, anharmonic motion and the other atoms' entropy are left out. None is given where a barrier is too low for the theory, or from a molecule that the method binds by under 3kT. They haven't been checked against measurements, and aren't rates of growth or etching.", "tables": [{"of": "From the surface before the step over the saddle.", "rates": [{"celsius": 700, "log10_per_second": {"r²SCAN+rVV10": 1.0, "HSE06-D3(BJ)": 0.7, "rev-vdW-DF2": 1.3, "RPBE": 1.2, "ωB97M-V": -0.1}, "spread_in_decades": 1.4}, {"celsius": 900, "log10_per_second": {"r²SCAN+rVV10": 3.0, "HSE06-D3(BJ)": 2.8, "rev-vdW-DF2": 3.3, "RPBE": 3.2, "ωB97M-V": 2.1}, "spread_in_decades": 1.2}, {"celsius": 1100, "log10_per_second": {"r²SCAN+rVV10": 4.5, "HSE06-D3(BJ)": 4.3, "rev-vdW-DF2": 4.7, "RPBE": 4.6, "ωB97M-V": 3.7}, "spread_in_decades": 1.0}]}, {"of": "Backwards from the path's end over the saddle. The molecule can desorb instead, so this doesn't rank gases by how readily they react.", "rates": [{"celsius": 700, "log10_per_second": {"r²SCAN+rVV10": null, "HSE06-D3(BJ)": 6.6, "rev-vdW-DF2": null, "RPBE": null, "ωB97M-V": null}}]}]}, "states": {"about": "All of these are r²SCAN+rVV10's, unless a key names another method. An atom's number is its place in the cell, and a bonded neighbour is any atom within about 1.3 times the sum of the covalent radii, which at a saddle can be a mere contact. Energies count from the surface before the step, with any arriving gas far away. An imaginary wavenumber is from DFT's curvature along a direction that the optimiser's model gave, so its size is a lower limit. Stiff vibrations are the harmonic ones above 1300 cm⁻¹, of the atoms around the reacting bonds alone. A slab's gap and edges are those of the whole thin slab at its k-points, surface states and underside included, so they aren't the material's own. Those points omit Γ, so they can overstate even the slab's gap, and serve only to compare states. Where a molecule has no bound empty level, its LUMO is a state of its box. The dipole is the whole cell's, and is positive where its positive end is on top.", "in_order": [{"state": "the surface before the step", "is": "a minimum", "energy_eV": 0.0, "lengths_Å": {"C114–H113": 2.98, "Ga2–C114": 1.95, "N6–H113": 1.02}, "stiff_vibrations_per_cm": [1450, 1460, 3015, 3086, 3127, 3448], "bonded_neighbours_Å": {"Ga2": "C114 1.95, N22 1.98, N23 1.98, N6 1.99", "N6": "H113 1.02, Ga26 1.93, Ga27 1.93, Ga2 1.99", "H113": "N6 1.02", "C114": "H115 1.09, H117 1.09, H116 1.09, Ga2 1.95"}, "bader_charges_e": {"Ga2": 1.57, "N6": -1.48, "H113": 0.35, "C114": -0.42}, "gap_eV": {"r²SCAN+rVV10": 2.69, "HSE06-D3(BJ)": 3.51}, "band_edges_from_the_vacuum_eV": {"r²SCAN+rVV10": {"highest_filled": -5.79, "lowest_empty": -3.1}, "HSE06-D3(BJ)": {"highest_filled": -6.22, "lowest_empty": -2.71}}, "dipole_e_Å": 0.22}, {"state": "the path's start", "is": "a minimum", "energy_eV": 0.0, "lengths_Å": {"C114–H113": 2.98, "Ga2–C114": 1.95, "N6–H113": 1.02}}, {"state": "the saddle", "is": "a saddle", "energy_eV": 2.39, "lengths_Å": {"C114–H113": 1.37, "Ga2–C114": 2.2, "N6–H113": 1.46}, "angles_deg": {"Ga2–C114–H113": 55, "N6–H113–C114": 158}, "imaginary_wavenumber_per_cm": 1503, "stiff_vibrations_per_cm": [1451, 1494, 1700, 2947, 3067, 3131], "bonded_neighbours_Å": {"Ga2": "H113 1.80, N23 1.91, N22 1.91, N6 1.91, C114 2.20", "N6": "Ga27 1.88, Ga26 1.88, Ga2 1.91", "H113": "C114 1.37, Ga2 1.80", "C114": "H117 1.09, H115 1.09, H116 1.10, H113 1.37, Ga2 2.20"}, "bader_charges_e": {"Ga2": 1.65, "N6": -1.62, "H113": 0.35, "C114": -0.47}, "gap_eV": {"r²SCAN+rVV10": 2.67, "HSE06-D3(BJ)": 3.5}, "dipole_e_Å": 0.3}, {"state": "the path's end", "is": "a minimum", "energy_eV": 1.39, "lengths_Å": {"C114–H113": 1.09, "Ga2–C114": 2.88, "N6–H113": 2.75}, "stiff_vibrations_per_cm": [1332, 1359, 1558, 1569, 2964, 3066, 3103, 3148], "bonded_neighbours_Å": {"Ga2": "N6 1.82, N22 1.90, N23 1.90", "N6": "Ga2 1.82, Ga27 1.88, Ga26 1.88", "H113": "C114 1.09", "C114": "H115 1.09, H117 1.09, H113 1.09, H116 1.10"}, "bader_charges_e": {"Ga2": 1.59, "N6": -1.6, "H113": 0.0, "C114": -0.07}, "gap_eV": {"r²SCAN+rVV10": 2.67, "HSE06-D3(BJ)": 3.5}, "dipole_e_Å": 0.3}, {"state": "the surface after the step", "is": "a minimum", "bonded_neighbours_Å": {"Ga2": "N6 1.81, N22 1.90, N23 1.90", "N6": "Ga2 1.81, Ga26 1.88, Ga27 1.88"}, "bader_charges_e": {"Ga2": 1.55, "N6": -1.59}, "gap_eV": {"r²SCAN+rVV10": 2.66, "HSE06-D3(BJ)": 3.49}, "band_edges_from_the_vacuum_eV": {"r²SCAN+rVV10": {"highest_filled": -5.93, "lowest_empty": -3.26}, "HSE06-D3(BJ)": {"highest_filled": -6.32, "lowest_empty": -2.84}}, "dipole_e_Å": 0.14}, {"state": "the leaving gas", "is": "a molecule of CH₄", "lengths_Å": {"C114–H113": 1.09}, "bonded_neighbours_Å": {"H113": "C114 1.09", "C114": "H116 1.09, H113 1.09, H115 1.09, H117 1.09"}, "bader_charges_e": {"H113": -0.01, "C114": 0.02}, "homo_lumo_gap_eV": {"r²SCAN+rVV10": 9.74, "HSE06-D3(BJ)": 10.18}}]}, "structures": {"about": "Positions in Å of the reacting groups and the atoms that hold them, with the vacuum along +z. The slab is periodic in its plane, so two bonded atoms may be printed a cell apart. The minima and saddles are r²SCAN+rVV10's.", "the path's start": "Ga2 4.77 2.52 14.05; N6 4.77 4.50 13.86; N22 3.20 1.93 13.00; N23 6.33 1.93 13.00; Ga26 3.14 5.12 13.02; Ga27 6.39 5.12 13.02; H113 4.77 4.82 14.83; C114 4.77 2.06 15.95; H115 3.88 2.47 16.45; H116 4.77 0.98 16.08; H117 5.65 2.48 16.45", "the saddle": "Ga2 4.77 2.61 13.76; N6 4.77 4.52 13.89; N22 3.17 1.90 12.99; N23 6.36 1.90 12.99; Ga26 3.18 5.13 13.07; Ga27 6.35 5.13 13.07; H113 4.77 3.77 15.13; C114 4.76 2.67 15.95; H115 3.86 2.90 16.53; H116 4.77 1.58 15.83; H117 5.66 2.91 16.53", "the path's end": "Ga2 4.77 2.72 13.68; N6 4.77 4.52 13.89; N22 3.18 1.91 13.00; N23 6.35 1.91 13.00; Ga26 3.18 5.13 13.08; Ga27 6.35 5.13 13.08; H113 4.77 2.87 16.09; C114 4.76 1.82 16.41; H115 3.87 1.65 17.01; H116 4.76 1.10 15.59; H117 5.65 1.65 17.01"}, "run_times": ["relaxations with the learned potential PET-MAD and D3(BJ) (117 atoms): 31 s on 8 vCPUs (Intel Xeon).", "search for the step's paths with the learned potential PET-MAD and D3(BJ) (117 atoms): 1,113 s on 16 vCPUs (AMD EPYC).", "r²SCAN+rVV10 relaxation in our DFT code, with the learned potential PET-MAD choosing the steps, 3 runs (112 to 117 atoms): 86 to 115 s each on 16 vCPUs (AMD EPYC).", "r²SCAN+rVV10 single point in our DFT code, with a search for lower electronic states, 7 runs (112 to 117 atoms): 121 to 244 s each on 16 vCPUs (AMD EPYC).", "r²SCAN+rVV10 search for saddles and their ends in our DFT code, with the learned potential PET-MAD choosing the steps (117 atoms): 671 s on 16 vCPUs (Intel Xeon).", "r²SCAN+rVV10 relaxation of a molecule in our DFT code, with the learned potential PET-MAD choosing the steps (5 atoms): 26 s on 8 vCPUs (Intel Xeon).", "r²SCAN+rVV10 single point of a molecule in our DFT code, with a search for lower electronic states (5 atoms): 29 s on 8 vCPUs (Intel Xeon).", "rev-vdW-DF2 single point of a molecule in our DFT code, with a search for lower electronic states (5 atoms): 17 s on 8 vCPUs (AMD EPYC).", "RPBE single point of a molecule in our DFT code, with a search for lower electronic states (5 atoms): 9 s on 8 vCPUs (Intel Xeon).", "HSE06-D3(BJ) single point of a molecule in our DFT code, with a search for lower electronic states (5 atoms): 16 s on 8 vCPUs (AMD EPYC).", "ωB97M-V single point of a molecule in our DFT code, with a search for lower electronic states (5 atoms): 35 s on 8 vCPUs (AMD EPYC).", "rev-vdW-DF2 single point in our DFT code, with a search for lower electronic states (117 atoms): 119 s on 16 vCPUs (AMD EPYC).", "RPBE single point in our DFT code, with a search for lower electronic states (117 atoms): 79 s on 16 vCPUs (AMD EPYC).", "HSE06-D3(BJ) single point in our DFT code, with a search for lower electronic states (117 atoms): 31 s on one H200.", "ωB97M-V single point in our DFT code, with a search for lower electronic states (117 atoms): 67 s on one H200.", "rev-vdW-DF2 single points on 3 structures in our DFT code, with a search for lower electronic states (117 atoms): 319 s on 16 vCPUs (AMD EPYC).", "RPBE single points on 3 structures in our DFT code, with a search for lower electronic states (117 atoms): 225 s on 16 vCPUs (AMD EPYC).", "HSE06-D3(BJ) single points on 3 structures in our DFT code, with a search for lower electronic states (117 atoms): 64 s on one H200.", "ωB97M-V single points on 3 structures in our DFT code, with a search for lower electronic states (117 atoms): 166 s on one H200.", "r²SCAN+rVV10 force constants by finite differences in our DFT code, 4 runs (112 to 117 atoms): 601 to 1,299 s each on 16 vCPUs (AMD EPYC).", "r²SCAN+rVV10 force constants by finite differences in our DFT code (5 atoms): 78 s on 8 vCPUs (AMD EPYC)."]}